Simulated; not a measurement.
{"formula": "NiSi64", "space_group": "P-43m", "property": "Seebeck coefficient against doping and temperature", "of": {"carriers": "electrons"}, "method": {"name": "Boltzmann equation at a constant relaxation time, on HSE06's bands with spin–orbit coupling, as our own script fitted them to its levels and r²SCAN's", "program": "The DFT code and BoltzTraP2 26.3.1", "known_error": "In our tests on 16 doped crystals with gaps under 1 eV in r²SCAN, it missed 66 measured coefficients by 20 μV/K in the median, and nine in ten by under 70."}, "notes": ["But for a few atoms, the crystal's cell is nearly 32 copies of a smaller one. The smaller cell's bands and phonon branches are folded into this one's zone, so a gap may be direct, or a state or mode lie at Γ, only by that folding.", "BoltzTraP2 interpolated the bands from 155 k-points that symmetry leaves distinct, and misses further points near the edges by about 4 meV.", "In an intermetallic compound of a transition metal, HSE06 can make the gap far too wide.", "Each mass is that of one parabolic band with as many electrons and the same conductivity or Seebeck coefficient. Those are of the electrons alone, and count the undoped crystal's own among them.", "While one sign of carrier conducts, the coefficient depends on how the relaxation time changes with energy, and not on its length. The second set of values has scattering in proportion to the density of states, which in doped crystals missed measurements by more, nearly always falling short, and sometimes had the wrong sign.", "Doping only moves the Fermi level in the static crystal's bands, which is crude at 10²¹ per cm³. Phonon drag and polarons are left out, and whether the crystal can be so doped or so heated isn't calculated.", "The remaining notes are on the crystal's structure and ground state.", "In an intermetallic compound, boride, carbide or silicide of a transition metal, the gap in r²SCAN can be too wide as well as too narrow."], "caution": "Some of these results are doubtful; see the notes after them.", "values": {"net_doping_per_cm3": [1e+18, 1e+19, 1e+20, 1e+21], "seebeck_coefficient_microvolt_per_K": {"300 K": [-435, -258, -107, -40], "600 K": [-558, -362, -181, -75], "900 K": [-528, -429, -243, -106]}, "seebeck_coefficient_with_scattering_by_density_of_states_microvolt_per_K": {"300 K": [-307, -136, -71, -20], "600 K": [-451, -261, -113, -31], "900 K": [-488, -332, -157, -48]}, "conductivity_over_relaxation_time_1e18_per_ohm_m_s": {"300 K": [0.068, 0.66, 6.2, 49], "600 K": [0.06, 0.6, 5.7, 47], "900 K": [0.062, 0.55, 5.3, 45]}, "undoped_seebeck_coefficient_microvolt_per_K": {"600 K": 127, "900 K": 79}, "undoped_seebeck_coefficient_with_scattering_by_density_of_states_microvolt_per_K": {"600 K": -401, "900 K": -209}, "undoped_conductivity_over_relaxation_time_1e18_per_ohm_m_s": {"600 K": 0.00064, "900 K": 0.03}, "undoped_carriers_of_each_sign_per_cm3": {"600 K": 4900000000000000.0, "900 K": 2.5e+17}, "fermi_level_above_the_conduction_band_bottom_eV": {"300 K": [-0.05, 0.02, 0.11, 0.37], "600 K": [-0.18, -0.06, 0.09, 0.36], "900 K": [-0.33, -0.16, 0.04, 0.34]}, "conductivity_mass_in_electron_masses": {"300 K": [0.42, 0.43, 0.45, 0.58], "600 K": [0.47, 0.47, 0.5, 0.6], "900 K": [0.51, 0.52, 0.53, 0.62]}, "seebeck_mass_in_electron_masses": {"300 K": [0.63, 0.72, 0.84, 1.4], "600 K": [0.82, 0.83, 0.88, 1.3], "900 K": [0.94, 0.95, 0.99, 1.3]}, "highest_power_factor_over_relaxation_time_1e10_W_per_m_K2_s": {"300 K": 9.9, "600 K": 27, "900 K": 51}, "doping_at_that_power_factor_per_cm3": {"300 K": 7e+20, "600 K": 8e+20, "900 K": 9e+20}, "seebeck_coefficient_at_that_power_factor_microvolt_per_K": {"300 K": -52, "600 K": -87, "900 K": -110}, "with_a_coefficient_of_at_least_100_microvolt_per_K": {"highest_power_factor_over_relaxation_time_1e10_W_per_m_K2_s": {"300 K": 7.8, "600 K": 26}, "doping_at_that_power_factor_per_cm3": {"300 K": 6e+19, "600 K": 5e+20}, "seebeck_coefficient_at_that_power_factor_microvolt_per_K": {"300 K": -142, "600 K": -100}}, "gap_of_these_bands_eV": 0.98}, "structure": {"cell": {"a": 10.888}, "sites": [["Ni", "1a", 0, 0, 0], ["Si", "4e", 0.1268, 0.1268, 0.1268], ["Si", "4e", 0.2513, 0.2513, 0.2513], ["Si", "4e", 0.625, 0.625, 0.625], ["Si", "4e", 0.7499, 0.7499, 0.7499], ["Si", "6f", 0.2493, 0, 0], ["Si", "6g", 0.2501, 0.5, 0.5], ["Si", "12h", 0.2496, 0.5, 0], ["Si", "12i", 0.125, 0.125, 0.6256], ["Si", "12i", 0.3753, 0.3753, 0.1247]], "relaxed_in": "r²SCAN", "starting_structure": "a calculated one from the Open Quantum Materials Database"}, "ground_state": {"method": "r²SCAN", "program": "dft", "energy_above_hull_meV_per_atom": 30, "magnetic_order": "none"}, "notes_on_the_results": {"notes": ["The bands are r²SCAN's, corrected by a fit to HSE06's own levels at 44 k-points. Near the edges the fit misses a point that is left out of it by about 15 meV, on average.", "The bands have a gap of 0.98 eV, against a gap of 0.54 eV in r²SCAN with spin–orbit coupling.", "Within 0.3 eV of their bottom, the conduction bands have minima at Γ (one valley), at a point near k = (0.08, 0, 0) (one valley, 0.24 eV higher) and at X (3 valleys, 0.25 eV higher). Here k is in the reciprocal axes of the conventional cell. Near the valence band's top the fit misses one of HSE06's own levels by 80 meV. Valleys with a barrier of under 15 meV between them count as one.", "The undoped crystal's own electrons and holes change the coefficient by 10 μV/K or more up to 10¹⁸ per cm³ at 900 K, and the second set's often at heavier doping and lower temperature too. Those values hang on the gap, and on giving electrons and holes the same relaxation time.", "The undoped values hang on the gap, and the coefficient above all on the assumption that electrons and holes have the same relaxation time. At 600 and 900 K the two sets disagree even in its sign, so the bands alone don't settle it. At 600 K they hold only for a perfect crystal, since a real one's defects can outnumber so few carriers. At 300 K the gap is too wide for the sums to give them.", "The highest power factor is sought among the dopings of 10¹⁷ to 10²¹ per cm³ that give the coefficient the carriers' own sign, and leave the Fermi level within 0.5 eV of the gap. At 300 and 600 K its coefficient is under 100 μV/K in size, so the carriers' own conduction of heat would leave a poor thermoelectric."]}, "run_times": {"this_property": ["r²SCAN+SOC single point with band energies, 8 runs (65 atoms, 3×3×3 k-mesh): from 57 s (bands at 2 k-points) to 5.8 min (bands at 30 k-points) on 16 vCPUs, summing to 29 min.", "Gaussian-process model of a hybrid's correction to the bands, 4 runs: 1 to 3 s each on 4 vCPUs (AMD EPYC), summing to 9 s.", "HSE06+SOC single point with band energies, 7 runs (65 atoms, 4 k-points, bands at 6 k-points, light settings): 10 to 19 min each on 32 vCPUs (Intel Xeon), summing to 91 min.", "BoltzTraP2, band interpolation and Boltzmann transport (65 atoms, 74 bands, 155 irreducible k-points): 4 s on 4 vCPUs (AMD EPYC).", "BoltzTraP2, band interpolation and search for valleys (65 atoms, 74 bands, 155 irreducible k-points): 3 s on 4 vCPUs (AMD EPYC).", "Together these used 56 vCPU-hours."]}}